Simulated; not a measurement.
{"formula": "Sr2Pt3O8", "space_group": "C2/m", "property": "Seebeck coefficient against doping and temperature", "of": {"carriers": "holes"}, "method": {"name": "Boltzmann equation at a constant relaxation time, on HSE06's bands with spin–orbit coupling, as our own script fitted them to its levels and r²SCAN's", "program": "The DFT code and BoltzTraP2 26.3.1", "known_error": "In our only tests with gaps over 1 eV in r²SCAN, on three oxides and TiCoSb, whose gaps reach 2.2 eV, it fell short of all 14 measured coefficients, typically by a third."}, "notes": ["BoltzTraP2 interpolated the bands from 194 k-points that symmetry leaves distinct, and misses further points near the edges by about 1 meV.", "Each mass is that of one parabolic band with as many holes and the same conductivity or Seebeck coefficient.", "The values without an axis are for grains of all orientations side by side. In so low a symmetry the axes are the conductivity's principal ones, which are found anew at each doping and temperature.", "While one sign of carrier conducts, the coefficient depends on how the relaxation time changes with energy, and not on its length. The second set of values has scattering in proportion to the density of states, which in doped crystals missed measurements by more, nearly always falling short, and sometimes had the wrong sign.", "The highest power factor is sought among the dopings of 10¹⁷ to 10²¹ per cm³ that give the coefficient the carriers' own sign, and leave the Fermi level within 0.5 eV of the gap.", "Doping only moves the Fermi level in the static crystal's bands, which is crude at 10²¹ per cm³. Phonon drag and polarons are left out, and whether the crystal can be so doped or so heated isn't calculated.", "The remaining notes are on the crystal's structure and ground state.", "In our tests on compounds of Rh, Ir, Pd, Pt or Au with oxygen or a halogen, the gap in r²SCAN was typically 30 to 50% narrower than HSE06's, which may itself be too wide."], "structure": {"cell": {"a": 11.575, "b": 6.306, "c": 5.37, "beta": 110.24}, "sites": [["Sr", "4i", 0.2802, 0, 0.8361], ["Pt", "2a", 0, 0, 0], ["Pt", "4h", 0, 0.2529, 0.5], ["O", "4i", 0.091, 0, 0.4016], ["O", "4i", 0.4031, 0, 0.5545], ["O", "8j", 0.1007, 0.2217, 0.8909]], "relaxed_in": "r²SCAN", "starting_structure": "a calculated one from the Alexandria database"}, "values": {"net_doping_per_cm3": [1e+18, 1e+19, 1e+20, 1e+21], "seebeck_coefficient_microvolt_per_K": {"300 K": [676, 477, 280, 98], "600 K": [741, 543, 345, 150], "900 K": [777, 578, 380, 182]}, "seebeck_coefficient_with_scattering_by_density_of_states_microvolt_per_K": {"300 K": [641, 443, 247, 63], "600 K": [702, 504, 305, 108], "900 K": [739, 541, 342, 143]}, "seebeck_coefficient_by_axis_microvolt_per_K": {"best conducting": {"300 K": [666, 468, 271, 91], "600 K": [731, 533, 335, 140], "900 K": [766, 567, 369, 170]}, "second": {"300 K": [683, 485, 288, 106], "600 K": [751, 552, 354, 159], "900 K": [784, 585, 387, 189]}, "third": {"300 K": [691, 493, 295, 106], "600 K": [753, 555, 357, 161], "900 K": [791, 593, 394, 198]}}, "conductivity_over_relaxation_time_1e18_per_ohm_m_s": {"300 K": [0.0076, 0.076, 0.76, 7.2], "600 K": [0.0061, 0.061, 0.6, 5.3], "900 K": [0.0043, 0.043, 0.43, 3.8]}, "conductivity_over_relaxation_time_by_axis_1e18_per_ohm_m_s": {"best conducting": {"300 K": [0.013, 0.13, 1.2, 11], "600 K": [0.0093, 0.093, 0.92, 7.7], "900 K": [0.0063, 0.063, 0.62, 5.4]}, "second": {"300 K": [0.0055, 0.055, 0.55, 5.5], "600 K": [0.0047, 0.047, 0.46, 4.2], "900 K": [0.0035, 0.035, 0.34, 3.1]}, "third": {"300 K": [0.0048, 0.048, 0.49, 5.1], "600 K": [0.0042, 0.042, 0.42, 3.8], "900 K": [0.0032, 0.032, 0.32, 2.9]}}, "fermi_level_below_the_valence_band_top_eV": {"300 K": [-0.14, -0.08, -0.02, 0.07], "600 K": [-0.34, -0.22, -0.1, 0.04], "900 K": [-0.57, -0.39, -0.21, -0.01]}, "conductivity_mass_in_electron_masses": {"300 K": [3.7, 3.7, 3.7, 3.9], "600 K": [4.6, 4.7, 4.7, 5.4], "900 K": [6.5, 6.5, 6.6, 7.5]}, "seebeck_mass_in_electron_masses": {"300 K": [4.1, 4.1, 4.0, 3.5], "600 K": [3.4, 3.4, 3.4, 3.0], "900 K": [3.0, 3.0, 3.0, 2.7]}, "highest_power_factor_over_relaxation_time_1e10_W_per_m_K2_s": {"300 K": 8.3, "600 K": 12, "900 K": 13}, "doping_at_that_power_factor_per_cm3": {"300 K": 4e+20, "600 K": 7e+20, "900 K": 9e+20}, "seebeck_coefficient_at_that_power_factor_microvolt_per_K": {"300 K": 160, "600 K": 185, "900 K": 196}, "gap_of_these_bands_eV": 2.9}, "ground_state": {"method": "r²SCAN", "program": "dft", "energy_above_hull_meV_per_atom": 0, "magnetic_order": "none"}, "notes_on_the_results": {"notes": ["The bands are r²SCAN's, corrected by a fit to HSE06's own levels at 39 k-points. Near the edges the fit misses a point that is left out of it by about 3 meV, on average.", "The bands have a gap of 2.90 eV, against a gap of 1.50 eV in r²SCAN with spin–orbit coupling.", "Within 0.3 eV of their top, the valence bands have maxima at the zone-boundary point k = (0, 0, 0.5) (one valley) and at the zone-boundary point k = (0, 0, 0.5) (one valley, 0.26 eV lower). Here k is in the reciprocal axes of the conventional cell. Valleys with a barrier of under 15 meV between them count as one."]}, "run_times": {"this_property": ["r²SCAN+SOC single point with band energies, 5 runs (13 atoms, 60 k-points): from 13 s (bands at 11 k-points) to 58 s (bands at 81 k-points) on 16 vCPUs (Intel Xeon), summing to 2.5 min.", "Gaussian-process model of a hybrid's correction to the bands, 3 runs: 1 to 2 s each on 4 vCPUs (AMD EPYC), summing to 4 s.", "HSE06+SOC single point with band energies, 2 runs (13 atoms, 24 k-points, light settings): 1.9 min (bands at 18 k-points) and 2.0 min (bands at 12 k-points) on 16 vCPUs (Intel Xeon).", "BoltzTraP2, band interpolation and Boltzmann transport (13 atoms, 10 bands, 194 irreducible k-points): 6 s on 4 vCPUs (AMD EPYC).", "BoltzTraP2, band interpolation and search for valleys (13 atoms, 10 bands, 194 irreducible k-points): 2 s on 4 vCPUs (AMD EPYC).", "Together these used 1.7 vCPU-hours."]}}